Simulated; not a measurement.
{"series": "Liners between two crystals of Ir(111)", "what_changes": "the liner, which is one sheet, a film of about 1 nm, or a few such films", "about": "These values are gathered from the members' own records, and the series may have further members that aren't given here. A pair of members is compared in the methods that have both. The methods disagree on it if two put it in opposite orders, each by more than any stated margin, and it's otherwise too close to tell if one is within that margin. Signs are counted likewise. A percentage is null where the mean size is within the margin. Agreement between methods doesn't show that they're right.", "quantities": [{"quantity": "the specific resistance at 300 K, in fΩ m²", "methods_and_checks": [{"for": ["4 atomic planes of Al(111)", "4 atomic planes of Co(0001)", "4 atomic planes of HfN(001)", "4 atomic planes of Mo(110)", "4 atomic planes of Mo2N(001)", "4 atomic planes of Nb(110)", "4 atomic planes of NiAl(110)", "4 atomic planes of Re(0001)", "4 atomic planes of Rh(111)", "4 atomic planes of Ru(0001)", "4 atomic planes of RuAl(110)", "4 atomic planes of Ta(110)", "4 atomic planes of TaC(001)", "4 atomic planes of Ti(0001)", "4 atomic planes of TiC(001)", "4 atomic planes of TiN(001)", "4 atomic planes of W(110)", "4 atomic planes of W2N(001)", "4 atomic planes of ZrN(001)", "4 atomic planes of rock-salt TaN(001)", "6 atomic planes of Ta-terminated Ta2N(0001)", "7 atomic planes of N-terminated TiN(111)", "7 atomic planes of N-terminated WC-type TaN(0001)", "7 atomic planes of N-terminated rock-salt TaN(111)", "7 atomic planes of Ta-terminated WC-type TaN(0001)", "7 atomic planes of Ta-terminated rock-salt TaN(111)", "7 atomic planes of Ti-terminated TiN(111)", "one sheet of 2H-MoS2", "one sheet of 2H-TaS2", "one sheet of graphene", "one sheet of h-BN"], "about": "Landauer transmission at zero bias between perfect leads, by plane-wave DFT, with every method on one structure. The value is 1/G − (1/G₁ + 1/G₂)/2, where G₁ and G₂ are the ballistic conductances of the two leads alone. This method missed its lab check. On sharp joins of 27 pairs of elemental metals, the main method differed from the resistances measured in cold, mostly sputtered multilayers by a factor of 1.8 on average, with 16 too high, and several off by over threefold. A magnet counted by a quarter of the sum of its two spins' resistances. Without the 4 pairs that mix most in those samples the mean factor was 1.6. Where two pairs' measurements differ by over 75%, it ordered them rightly 83% of the time. Through a layer of h-BN it was many orders of magnitude under the one measurement, whose transferred sheet may not have been in clean contact. We found no usable measurement for a conducting liner, a residue or a compound's join."}, {"for": ["about 10 Å of melt-quenched Ta2N", "about 10 Å of melt-quenched Ta3SiN2", "about 10 Å of melt-quenched TaN", "about 10 Å of melt-quenched Ti2ON", "about 10 Å of melt-quenched Ti3SiN4", "about 10 Å of melt-quenched TiN", "about 10 Å of melt-quenched W2C", "about 10 Å of melt-quenched W2N"], "about": "Landauer transmission at zero bias between perfect leads, by plane-wave DFT, with every method on one structure. The value is 1/G − (1/G₁ + 1/G₂)/2, where G₁ and G₂ are the ballistic conductances of the two leads alone. Each quenched film is another random sample. In our first ten, a film's three samples spanned a median 19% in resistance, and 5% (but up to 42%) in rigid work. So a difference of that size between members may be chance, however well the methods agree on it. This method missed its lab check. On sharp joins of 27 pairs of elemental metals, the main method differed from the resistances measured in cold, mostly sputtered multilayers by a factor of 1.8 on average, with 16 too high, and several off by over threefold. A magnet counted by a quarter of the sum of its two spins' resistances. Without the 4 pairs that mix most in those samples the mean factor was 1.6. Where two pairs' measurements differ by over 75%, it ordered them rightly 83% of the time. Through a layer of h-BN it was many orders of magnitude under the one measurement, whose transferred sheet may not have been in clean contact. We found no usable measurement for a conducting liner, a residue or a compound's join."}], "members": [{"member": "4 atomic planes of Al(111)", "note": "4:4:4 cells of Ir:Al:Ir, with their closest rows 0° apart and strains of up to 2.5%. The Al is partly rebuilt, with its atoms 0.6 Å from its crystal's sites on average, and up to 1.2 Å.", "r²SCAN": 1.68, "PBEsol": 1.64, "LAK": 1.84, "PBEsol+SOC": 1.72}, {"member": "4 atomic planes of Co(0001)"}, {"member": "4 atomic planes of HfN(001)", "note": "5:3:5 cells of Ir:HfN:Ir, with their closest rows of metal atoms 14° apart and strains of up to 2.7%.", "r²SCAN": 25.8, "PBEsol": 19.5, "LAK": 29.1, "PBEsol+SOC": 21.8}, {"member": "4 atomic planes of Mo(110)", "note": "15:14:15 cells of Ir:Mo:Ir, with their closest rows 11° apart and strains of up to 1.4%.", "r²SCAN": 1.68, "PBEsol": 1.57, "LAK": 1.81, "PBEsol+SOC": 1.68}, {"member": "4 atomic planes of Mo2N(001)", "note": "17:6:17 cells of Ir:Mo2N:Ir, with their closest rows of metal atoms 4° apart and strains of up to 2.1%. The Mo2N is partly rebuilt, with its atoms 0.4 Å from its crystal's sites on average, and up to 3.0 Å. Other forms, in r²SCAN: 3.06 (0.01 J/m² higher).", "r²SCAN": 2.86, "PBEsol": 2.67, "LAK": 3.04}, {"member": "4 atomic planes of Nb(110)", "note": "6:5:6 cells of Ir:Nb:Ir, with their closest rows 19° apart and strains of up to 0.8%.", "r²SCAN": 1.48, "PBEsol": 1.41, "LAK": 1.54, "PBEsol+SOC": 1.52}, {"member": "4 atomic planes of NiAl(110)", "note": "13:7:13 cells of Ir:NiAl:Ir, with their closest rows 0° apart and strains of up to 1.8%.", "r²SCAN": 1.3, "PBEsol": 1.29, "LAK": 1.33, "PBEsol+SOC": 1.34}, {"member": "4 atomic planes of Re(0001)", "note": "4:4:4 cells of Ir:Re:Ir, with their closest rows 0° apart and strains of up to 1.0%.", "r²SCAN": 1.03, "PBEsol": 0.967, "LAK": 1.14, "PBEsol+SOC": 1.27}, {"member": "4 atomic planes of Rh(111)", "note": "4:4:4 cells of Ir:Rh:Ir, with their closest rows 0° apart and strains of up to 0.8%.", "r²SCAN": 0.0557, "PBEsol": 0.0509, "LAK": 0.0661, "PBEsol+SOC": 0.0712}, {"member": "4 atomic planes of Ru(0001)", "note": "4:4:4 cells of Ir:Ru:Ir, with their closest rows 0° apart and strains of up to 0.4%.", "r²SCAN": 0.381, "PBEsol": 0.368, "LAK": 0.386, "PBEsol+SOC": 0.425}, {"member": "4 atomic planes of RuAl(110)", "note": "15:8:15 cells of Ir:RuAl:Ir, with their closest rows 0° apart and strains of up to 2.2%.", "r²SCAN": 2.09, "PBEsol": 1.92, "LAK": 2.27, "PBEsol+SOC": 1.99}, {"member": "4 atomic planes of Ta(110)", "note": "6:5:6 cells of Ir:Ta:Ir, with their closest rows 19° apart and strains of up to 0.9%.", "r²SCAN": 1.51, "PBEsol": 1.41, "LAK": 1.58, "PBEsol+SOC": 1.54}, {"member": "4 atomic planes of TaC(001)", "note": "15:10:15 cells of Ir:TaC:Ir, with their closest rows of metal atoms 4° apart and strains of up to 2.4%. The given form has 5 atoms taken from each lead's perfect face. That takes diffusion, so a real interface needn't reach it. So PBEsol finds the two about tied. ", "r²SCAN": 2.68, "PBEsol": 2.62, "LAK": 2.71}, {"member": "4 atomic planes of Ti(0001)", "note": "16:13:16 cells of Ir:Ti:Ir, with their closest rows 14° apart and strains of up to 1.8%.", "r²SCAN": 2.48, "PBEsol": 2.22, "LAK": 2.78, "PBEsol+SOC": 2.28}, {"member": "4 atomic planes of TiC(001)", "note": "16:11:16 cells of Ir:TiC:Ir, with their closest rows of metal atoms 4° apart and strains of up to 1.3%. Other forms, in r²SCAN: 2.8 (0.01 J/m² higher).", "r²SCAN": 2.84, "PBEsol": 2.76, "LAK": 2.87}, {"member": "4 atomic planes of TiN(001)", "note": "16:11:16 cells of Ir:TiN:Ir, with their closest rows of metal atoms 4° apart and strains of up to 2.4%.", "r²SCAN": 2.62, "PBEsol": 2.51, "LAK": 2.7}, {"member": "4 atomic planes of W(110)", "note": "15:14:15 cells of Ir:W:Ir, with their closest rows 11° apart and strains of up to 1.8%. Other forms, in r²SCAN: 2.06 (0.02 J/m² higher).", "r²SCAN": 2.1, "PBEsol": 1.95, "LAK": 2.24, "PBEsol+SOC": 2.28}, {"member": "4 atomic planes of W2N(001)", "note": "15:5:15 cells of Ir:W2N:Ir, with their closest rows of metal atoms 4° apart and strains of up to 2.8%. The W2N is partly rebuilt, with its atoms 0.3 Å from its crystal's sites on average, and up to 1.6 Å.", "r²SCAN": 3.0, "PBEsol": 2.8, "LAK": 3.22}, {"member": "4 atomic planes of ZrN(001)", "note": "5:3:5 cells of Ir:ZrN:Ir, with their closest rows of metal atoms 14° apart and strains of up to 1.8%.", "r²SCAN": 23.0, "PBEsol": 17.9, "LAK": 25.6, "PBEsol+SOC": 19.7}, {"member": "4 atomic planes of rock-salt TaN(001)", "note": "15:10:15 cells of Ir:TaN:Ir, with their closest rows of metal atoms 4° apart and strains of up to 1.5%.", "r²SCAN": 6.84, "PBEsol": 5.88, "LAK": 7.57}, {"member": "6 atomic planes of Ta-terminated Ta2N(0001)", "note": "9:7:9 cells of Ir:Ta2N:Ir, with their closest rows of metal atoms 19° apart and strains of up to 0.2%. Other forms, in r²SCAN: 1.39 (0.03 J/m² higher).", "r²SCAN": 1.3, "PBEsol": 1.26, "LAK": 1.33, "PBEsol+SOC": 1.35}, {"member": "7 atomic planes of N-terminated TiN(111)", "note": "16:13:16 cells of Ir:TiN:Ir, with their closest rows of metal atoms 14° apart and strains of up to 0.5%. Other forms, in r²SCAN: 1.96 (0.01 J/m² higher).", "r²SCAN": 2.21, "PBEsol": 2.03, "LAK": 2.32}, {"member": "7 atomic planes of N-terminated WC-type TaN(0001)", "note": "16:13:16 cells of Ir:TaN:Ir, with their closest rows of metal atoms 14° apart and strains of up to 1.8%. Other forms, in r²SCAN: 12.1 (0.00 J/m² higher).", "r²SCAN": 12.4, "PBEsol": 10.8, "LAK": 13.3}, {"member": "7 atomic planes of N-terminated rock-salt TaN(111)", "note": "4:3:4 cells of Ir:TaN:Ir, with their closest rows of metal atoms 30° apart and strains of up to 0.7%. At the TaN's face with the lower Ir, 2 of the outer plane's 3 Ta atoms in a repeat lie 1.9 Å out from their sites, beyond the outer N plane's mean height. So that face is N-terminated only as it was cut. Beneath that N plane, one level of the TaN is crossed by only 3 Ta–N bonds under 2.6 Å, for the crystal's 9. At the TaN's face with the upper Ir, 2 of the outer plane's 3 Ta atoms in a repeat lie 1.9 Å out from their sites, beyond the outer N plane's mean height. So that face is N-terminated only as it was cut. Beneath that N plane, one level of the TaN is crossed by only 3 Ta–N bonds under 2.6 Å, for the crystal's 9. The TaN is partly rebuilt, with its atoms 0.6 Å from its crystal's sites on average, and up to 1.9 Å. Other forms, in r²SCAN: 3.6 (2.85 J/m² higher, the lowest with whole crystals). In r²SCAN its transmission changes by a factor of 8.4 within 0.1 eV of the Fermi level, so its resistance may be sensitive to the smearing and the functional.", "r²SCAN": 40.7, "PBEsol": 28.7, "LAK": 51.0, "PBEsol+SOC": 28.5}, {"member": "7 atomic planes of Ta-terminated WC-type TaN(0001)", "note": "16:13:16 cells of Ir:TaN:Ir, with their closest rows of metal atoms 14° apart and strains of up to 1.8%. In r²SCAN and LAK: under 1% of the channels pass, so this is tunnelling, for which the method gives only trends and orders of magnitude.", "r²SCAN": 52.6, "PBEsol": 45.6, "LAK": 54.8}, {"member": "7 atomic planes of Ta-terminated rock-salt TaN(111)", "note": "4:3:4 cells of Ir:TaN:Ir, with their closest rows of metal atoms 30° apart and strains of up to 0.7%. These values are for the TaN's ideal Ta face. The lowest form that we found with N moved out from beneath such a face (1 N at the lower face, where each plane has 3 sites) is 0.87 J/m² higher in r²SCAN (14% of that interface's work). So small a repeat can't show whether a smaller share would gain.", "r²SCAN": 1.25, "PBEsol": 1.18, "LAK": 1.31, "PBEsol+SOC": 1.26}, {"member": "7 atomic planes of Ti-terminated TiN(111)", "note": "16:13:16 cells of Ir:TiN:Ir, with their closest rows of metal atoms 14° apart and strains of up to 0.5%.", "r²SCAN": 1.8, "PBEsol": 1.76, "LAK": 1.85}, {"member": "about 10 Å of melt-quenched Ta2N", "note": "The film is disordered, apart from any layering: in its most ordered slice of 16 heavy atoms, the strongest Bragg peak off the normal has 0.79 of a lattice's amplitude, against 0.70 for random places. Of its 19 N atoms, the lower lead bonds to none and the upper to none. Other samples, in r²SCAN: 2.99 (0.12 J/m² higher) and 3.43 (0.23 J/m² higher).", "r²SCAN": 3.51, "PBEsol": 3.22, "LAK": 3.74}, {"member": "about 10 Å of melt-quenched Ta3SiN2", "note": "The film is disordered, apart from any layering: in its most ordered slice of 16 heavy atoms, the strongest Bragg peak off the normal has 0.80 of a lattice's amplitude, against 0.69 for random places. Of its 18 N atoms, the lower lead bonds to none and the upper to none. Other samples, in r²SCAN: 4.46 (0.34 J/m² higher) and 3.41 (0.37 J/m² higher).", "r²SCAN": 4.54, "PBEsol": 4.0, "LAK": 4.94}, {"member": "about 10 Å of melt-quenched TaN", "note": "The film is partly ordered: in its most ordered slice of 16 heavy atoms, the strongest Bragg peak off the normal has 0.85 of a lattice's amplitude, against 0.69 for random places. Of its 32 N atoms, the lower lead bonds to none and the upper to none. Other samples, in r²SCAN: 5.91 (0.20 J/m² higher) and 5.74 (0.51 J/m² higher).", "r²SCAN": 6.48, "PBEsol": 5.73, "LAK": 7.09}, {"member": "about 10 Å of melt-quenched Ti2ON", "note": "The film is disordered, apart from any layering: in its most ordered slice of 16 heavy atoms, the strongest Bragg peak off the normal has 0.77 of a lattice's amplitude, against 0.68 for random places. Of its 17 O atoms, the lower lead bonds to none and the upper to none. Of its 17 N atoms, the lower lead bonds to 2 and the upper to 1. r²SCAN's resistance is with spin, and with moments of up to 0.3 μB at or near the film. Without spin the same structure has 5.63 fΩ m² (19% less). PBEsol and LDA lost those moments, which may be an artefact of r²SCAN, so the value without spin is the one to compare across methods. In PBEsol and LDA: some or all of the moments that the run started with faded. The largest moment between the leads is 0.3 μB in r²SCAN, 0.0 μB in PBEsol and 0.0 μB in LDA. Other samples, in r²SCAN: 6.12 (0.03 J/m² higher, and with no moments) and 7.32 (0.03 J/m² higher).", "r²SCAN": 6.98, "PBEsol": 5.09, "LDA": 5.01}, {"member": "about 10 Å of melt-quenched Ti3SiN4", "note": "At least part of the film has crystallised: in its most ordered slice of 16 heavy atoms, the strongest Bragg peak off the normal has 0.93 of a lattice's amplitude, against 0.69 for random places. Of its 32 N atoms, the lower lead bonds to none and the upper to 1. Other samples, in r²SCAN: 28.9 (0.29 J/m² higher) and 11.8 (0.32 J/m² higher, and with moments of up to 0.2 μB).", "r²SCAN": 12.8, "PBEsol": 10.2, "LAK": 14.3, "PBEsol+SOC": 9.86}, {"member": "about 10 Å of melt-quenched TiN", "note": "The film is partly ordered: in its most ordered slice of 16 heavy atoms, the strongest Bragg peak off the normal has 0.86 of a lattice's amplitude, against 0.69 for random places. Of its 35 N atoms, the lower lead bonds to 4 and the upper to 2. Other samples, in r²SCAN: 4.02 (0.02 J/m² higher, and with moments of up to 0.3 μB) and 5.68 (0.21 J/m² higher).", "r²SCAN": 5.17, "PBEsol": 4.5, "LAK": 5.54, "PBEsol+SOC": 4.52}, {"member": "about 10 Å of melt-quenched W2C", "note": "The film is disordered, apart from any layering: in its most ordered slice of 16 heavy atoms, the strongest Bragg peak off the normal has 0.82 of a lattice's amplitude, against 0.71 for random places. Of its 20 C atoms, the lower lead bonds to 3 and the upper to 2. Other samples, in r²SCAN: 2.44 (0.06 J/m² higher) and 2.54 (0.44 J/m² higher).", "r²SCAN": 2.86, "PBEsol": 2.69, "LAK": 3.05, "PBEsol+SOC": 2.8}, {"member": "about 10 Å of melt-quenched W2N", "note": "The film is disordered, apart from any layering: in its most ordered slice of 16 heavy atoms, the strongest Bragg peak off the normal has 0.80 of a lattice's amplitude, against 0.69 for random places. Of its 20 N atoms, the lower lead bonds to none and the upper to none. Other samples, in r²SCAN: 3.04 (0.00 J/m² higher) and 3.03 (0.01 J/m² higher).", "r²SCAN": 3.38, "PBEsol": 3.14, "LAK": 3.62}, {"member": "one sheet of 2H-MoS2", "note": "4:3:4 cells of Ir:MoS2:Ir, with their closest rows 30° apart and strains of up to 0.7%.", "r²SCAN": 1.84, "PBEsol": 1.8, "LAK": 1.87, "PBEsol+SOC": 1.78}, {"member": "one sheet of 2H-TaS2", "note": "13:9:13 cells of Ir:TaS2:Ir, with their closest rows 14° apart and strains of up to 1.0%. Other forms, in r²SCAN: 3.29 (0.00 J/m² higher).", "r²SCAN": 3.33, "PBEsol": 2.76, "LAK": 3.82, "PBEsol+SOC": 2.84}, {"member": "one sheet of graphene", "note": "13:16:13 cells of Ir:C:Ir, with their closest rows (zigzag in the sheet) 14° apart and strains of up to 0.2%. The graphene is buckled or distorted, with its atoms 0.3 Å from its crystal's sites on average, and up to 0.5 Å.", "r²SCAN": 2.28, "PBEsol": 2.07, "LAK": 2.6, "PBEsol+SOC": 2.1}, {"member": "one sheet of h-BN", "note": "13:16:13 cells of Ir:BN:Ir, with their closest rows (zigzag in the sheet) 14° apart and strains of up to 1.2%.", "r²SCAN": 5.99, "PBEsol": 5.09, "LAK": 7.15, "PBEsol+SOC": 5.88}]}, {"quantity": "the work of adhesion (the least, where several interfaces were parted), in J/m²", "methods_and_checks": ["Plane-wave DFT, at 0 K, with the other methods as single points. Works of adhesion missed our lab check, on 12 similar pairs, nearly all with Cu. Clean cells at 0 K differed from the measurements, most of which were made hot, by 99% of their size on average (10 too high)."], "members": [{"member": "4 atomic planes of Al(111)", "note": "4:4:4 cells of Ir:Al:Ir, with their closest rows 0° apart and strains of up to 2.5%. The Al is partly rebuilt, with its atoms 0.6 Å from its crystal's sites on average, and up to 1.2 Å.", "r²SCAN": 5.15, "PBEsol": 5.17, "RPBE": 4.32}, {"member": "4 atomic planes of Co(0001)"}, {"member": "4 atomic planes of HfN(001)", "note": "5:3:5 cells of Ir:HfN:Ir, with their closest rows of metal atoms 14° apart and strains of up to 2.7%.", "r²SCAN": 3.58, "PBEsol": 3.12, "RPBE": 2.7}, {"member": "4 atomic planes of Mo(110)", "note": "15:14:15 cells of Ir:Mo:Ir, with their closest rows 11° apart and strains of up to 1.4%.", "r²SCAN": 5.16, "PBEsol": 5.39, "RPBE": 4.39}, {"member": "4 atomic planes of Mo2N(001)", "note": "17:6:17 cells of Ir:Mo2N:Ir, with their closest rows of metal atoms 4° apart and strains of up to 2.1%. The Mo2N is partly rebuilt, with its atoms 0.4 Å from its crystal's sites on average, and up to 3.0 Å.", "r²SCAN": 4.13, "PBEsol": 4.35, "RPBE": 3.33}, {"member": "4 atomic planes of Nb(110)", "note": "6:5:6 cells of Ir:Nb:Ir, with their closest rows 19° apart and strains of up to 0.8%.", "r²SCAN": 5.32, "PBEsol": 5.43, "RPBE": 4.52}, {"member": "4 atomic planes of NiAl(110)", "note": "13:7:13 cells of Ir:NiAl:Ir, with their closest rows 0° apart and strains of up to 1.8%.", "r²SCAN": 4.32, "PBEsol": 4.47, "RPBE": 3.54}, {"member": "4 atomic planes of Re(0001)", "note": "4:4:4 cells of Ir:Re:Ir, with their closest rows 0° apart and strains of up to 1.0%.", "r²SCAN": 6.12, "PBEsol": 6.46, "RPBE": 5.28}, {"member": "4 atomic planes of Rh(111)", "note": "4:4:4 cells of Ir:Rh:Ir, with their closest rows 0° apart and strains of up to 0.8%.", "r²SCAN": 4.86, "PBEsol": 5.22, "RPBE": 3.98}, {"member": "4 atomic planes of Ru(0001)", "note": "4:4:4 cells of Ir:Ru:Ir, with their closest rows 0° apart and strains of up to 0.4%.", "r²SCAN": 5.47, "PBEsol": 5.84, "RPBE": 4.6}, {"member": "4 atomic planes of RuAl(110)", "note": "15:8:15 cells of Ir:RuAl:Ir, with their closest rows 0° apart and strains of up to 2.2%.", "r²SCAN": 4.72, "PBEsol": 4.96, "RPBE": 3.94}, {"member": "4 atomic planes of Ta(110)", "note": "6:5:6 cells of Ir:Ta:Ir, with their closest rows 19° apart and strains of up to 0.9%.", "r²SCAN": 5.73, "PBEsol": 5.79, "RPBE": 4.88}, {"member": "4 atomic planes of TaC(001)", "note": "15:10:15 cells of Ir:TaC:Ir, with their closest rows of metal atoms 4° apart and strains of up to 2.4%. The given form has 5 atoms taken from each lead's perfect face. That takes diffusion, so a real interface needn't reach it. So PBEsol finds the two about tied. ", "r²SCAN": 2.78, "PBEsol": 2.96, "RPBE": 2.2}, {"member": "4 atomic planes of Ti(0001)", "note": "16:13:16 cells of Ir:Ti:Ir, with their closest rows 14° apart and strains of up to 1.8%.", "r²SCAN": 5.61, "PBEsol": 5.81, "RPBE": 4.84}, {"member": "4 atomic planes of TiC(001)", "note": "16:11:16 cells of Ir:TiC:Ir, with their closest rows of metal atoms 4° apart and strains of up to 1.3%.", "r²SCAN": 2.98, "PBEsol": 3.23, "RPBE": 2.38}, {"member": "4 atomic planes of TiN(001)", "note": "16:11:16 cells of Ir:TiN:Ir, with their closest rows of metal atoms 4° apart and strains of up to 2.4%.", "r²SCAN": 2.07, "PBEsol": 2.11, "RPBE": 1.35}, {"member": "4 atomic planes of W(110)", "note": "15:14:15 cells of Ir:W:Ir, with their closest rows 11° apart and strains of up to 1.8%.", "r²SCAN": 5.5, "PBEsol": 5.69, "RPBE": 4.71}, {"member": "4 atomic planes of W2N(001)", "note": "15:5:15 cells of Ir:W2N:Ir, with their closest rows of metal atoms 4° apart and strains of up to 2.8%. The W2N is partly rebuilt, with its atoms 0.3 Å from its crystal's sites on average, and up to 1.6 Å.", "r²SCAN": 4.62, "PBEsol": 4.73, "RPBE": 3.81}, {"member": "4 atomic planes of ZrN(001)", "note": "5:3:5 cells of Ir:ZrN:Ir, with their closest rows of metal atoms 14° apart and strains of up to 1.8%.", "r²SCAN": 3.11, "PBEsol": 2.66, "RPBE": 2.2}, {"member": "4 atomic planes of rock-salt TaN(001)", "note": "15:10:15 cells of Ir:TaN:Ir, with their closest rows of metal atoms 4° apart and strains of up to 1.5%.", "r²SCAN": 4.19, "PBEsol": 4.04, "RPBE": 3.28}, {"member": "6 atomic planes of Ta-terminated Ta2N(0001)", "note": "9:7:9 cells of Ir:Ta2N:Ir, with their closest rows of metal atoms 19° apart and strains of up to 0.2%.", "r²SCAN": 5.93, "PBEsol": 6.07, "RPBE": 5.11}, {"member": "7 atomic planes of N-terminated TiN(111)", "note": "16:13:16 cells of Ir:TiN:Ir, with their closest rows of metal atoms 14° apart and strains of up to 0.5%.", "r²SCAN": 1.81, "PBEsol": 2.19, "RPBE": 1.11}, {"member": "7 atomic planes of N-terminated WC-type TaN(0001)", "note": "16:13:16 cells of Ir:TaN:Ir, with their closest rows of metal atoms 14° apart and strains of up to 1.8%.", "r²SCAN": 2.23, "PBEsol": 2.42, "RPBE": 1.42}, {"member": "7 atomic planes of N-terminated rock-salt TaN(111)", "note": "4:3:4 cells of Ir:TaN:Ir, with their closest rows of metal atoms 30° apart and strains of up to 0.7%. At the TaN's face with the lower Ir, 2 of the outer plane's 3 Ta atoms in a repeat lie 1.9 Å out from their sites, beyond the outer N plane's mean height. So that face is N-terminated only as it was cut. Beneath that N plane, one level of the TaN is crossed by only 3 Ta–N bonds under 2.6 Å, for the crystal's 9. At the TaN's face with the upper Ir, 2 of the outer plane's 3 Ta atoms in a repeat lie 1.9 Å out from their sites, beyond the outer N plane's mean height. So that face is N-terminated only as it was cut. Beneath that N plane, one level of the TaN is crossed by only 3 Ta–N bonds under 2.6 Å, for the crystal's 9. The TaN is partly rebuilt, with its atoms 0.6 Å from its crystal's sites on average, and up to 1.9 Å. Its work is counted to the lower of two forms of the bare TaN, rebuilt or as cut, and so needn't be that of a quick cleavage. No cut within the TaN was tried, though one through its thinned Ta plane may well be weaker.", "r²SCAN": 2.36, "PBEsol": 1.73, "RPBE": 1.74}, {"member": "7 atomic planes of Ta-terminated WC-type TaN(0001)", "note": "16:13:16 cells of Ir:TaN:Ir, with their closest rows of metal atoms 14° apart and strains of up to 1.8%.", "r²SCAN": 6.02, "PBEsol": 6.17, "RPBE": 5.21}, {"member": "7 atomic planes of Ta-terminated rock-salt TaN(111)", "note": "4:3:4 cells of Ir:TaN:Ir, with their closest rows of metal atoms 30° apart and strains of up to 0.7%. These values are for the TaN's ideal Ta face. The lowest form that we found with N moved out from beneath such a face (1 N at the lower face, where each plane has 3 sites) is 0.87 J/m² higher in r²SCAN (14% of that interface's work). So small a repeat can't show whether a smaller share would gain.", "r²SCAN": 6.17, "PBEsol": 6.31, "RPBE": 5.33}, {"member": "7 atomic planes of Ti-terminated TiN(111)", "note": "16:13:16 cells of Ir:TiN:Ir, with their closest rows of metal atoms 14° apart and strains of up to 0.5%.", "r²SCAN": 5.82, "PBEsol": 5.88, "RPBE": 4.97}, {"member": "one sheet of 2H-MoS2", "note": "4:3:4 cells of Ir:MoS2:Ir, with their closest rows 30° apart and strains of up to 0.7%.", "r²SCAN+rVV10": 1.55, "rev-vdW-DF2": 1.31, "vdW-DF-cx": 1.53}, {"member": "one sheet of 2H-TaS2", "note": "13:9:13 cells of Ir:TaS2:Ir, with their closest rows 14° apart and strains of up to 1.0%.", "r²SCAN+rVV10": 1.75, "rev-vdW-DF2": 1.47, "vdW-DF-cx": 1.69}, {"member": "one sheet of graphene", "note": "13:16:13 cells of Ir:C:Ir, with their closest rows (zigzag in the sheet) 14° apart and strains of up to 0.2%. The graphene is buckled or distorted, with its atoms 0.3 Å from its crystal's sites on average, and up to 0.5 Å.", "r²SCAN+rVV10": 1.11, "rev-vdW-DF2": 0.91, "vdW-DF-cx": 1.35}, {"member": "one sheet of h-BN", "note": "13:16:13 cells of Ir:BN:Ir, with their closest rows (zigzag in the sheet) 14° apart and strains of up to 1.2%.", "r²SCAN+rVV10": 0.63, "rev-vdW-DF2": 0.47, "vdW-DF-cx": 0.57}]}, {"quantity": "the least rigid work of separation that was found, in J/m²", "methods_and_checks": ["Plane-wave DFT, at 0 K, with the other methods as single points. Each quenched film is another random sample. In our first ten, a film's three samples spanned a median 19% in resistance, and 5% (but up to 42%) in rigid work. So a difference of that size between members may be chance, however well the methods agree on it. The stack is parted at the weakest rigid cut that was found, which may run through the film, along one of its faces or just inside a lead. The rigid work of separation leaves each half's atoms as they were. Works of adhesion missed our lab check, on 12 similar pairs, nearly all with Cu. Clean cells at 0 K differed from the measurements, most of which were made hot, by 99% of their size on average (10 too high)."], "members": [{"member": "about 10 Å of melt-quenched Ta2N", "note": "The film is disordered, apart from any layering: in its most ordered slice of 16 heavy atoms, the strongest Bragg peak off the normal has 0.79 of a lattice's amplitude, against 0.70 for random places. Of its 19 N atoms, the lower lead bonds to none and the upper to none. The cut leaves the film whole, and tears 12 Ir from the lower lead (whose planes have 12). Other samples, in r²SCAN: 3.81 and 3.88.", "r²SCAN": 3.79, "PBEsol": 4.15, "RPBE": 3.02}, {"member": "about 10 Å of melt-quenched Ta3SiN2", "note": "The film is disordered, apart from any layering: in its most ordered slice of 16 heavy atoms, the strongest Bragg peak off the normal has 0.80 of a lattice's amplitude, against 0.69 for random places. Of its 18 N atoms, the lower lead bonds to none and the upper to none. The cut leaves the film whole, and tears 12 Ir from the lower lead (whose planes have 12). Other samples, in r²SCAN: 3.91 and 3.78.", "r²SCAN": 3.91, "PBEsol": 4.28, "RPBE": 3.15}, {"member": "about 10 Å of melt-quenched TaN", "note": "The film is partly ordered: in its most ordered slice of 16 heavy atoms, the strongest Bragg peak off the normal has 0.85 of a lattice's amplitude, against 0.69 for random places. Of its 32 N atoms, the lower lead bonds to none and the upper to none. The cut leaves the film whole, and tears 12 Ir from the upper lead (whose planes have 12). Other samples, in r²SCAN: 3.88 and 3.89.", "r²SCAN": 3.73, "PBEsol": 4.09, "RPBE": 2.98}, {"member": "about 10 Å of melt-quenched Ti2ON", "note": "The film is disordered, apart from any layering: in its most ordered slice of 16 heavy atoms, the strongest Bragg peak off the normal has 0.77 of a lattice's amplitude, against 0.68 for random places. Of its 17 O atoms, the lower lead bonds to none and the upper to none. Of its 17 N atoms, the lower lead bonds to 2 and the upper to 1. The cut leaves 11 Ti + 5 N + 5 O of the film below it and 23 Ti + 12 N + 12 O above. Other samples, in r²SCAN: 3.86 and 3.89.", "r²SCAN": 3.79, "PBEsol": 3.94, "RPBE": 2.92}, {"member": "about 10 Å of melt-quenched Ti3SiN4", "note": "At least part of the film has crystallised: in its most ordered slice of 16 heavy atoms, the strongest Bragg peak off the normal has 0.93 of a lattice's amplitude, against 0.69 for random places. Of its 32 N atoms, the lower lead bonds to none and the upper to 1. The cut leaves the film whole, and tears 12 Ir from the lower lead (whose planes have 12). Other samples, in r²SCAN: 3.84 and 3.96.", "r²SCAN": 3.95, "PBEsol": 4.32, "RPBE": 3.17}, {"member": "about 10 Å of melt-quenched TiN", "note": "The film is partly ordered: in its most ordered slice of 16 heavy atoms, the strongest Bragg peak off the normal has 0.86 of a lattice's amplitude, against 0.69 for random places. Of its 35 N atoms, the lower lead bonds to 4 and the upper to 2. The cut leaves the film whole, and tears 12 Ir from the upper lead (whose planes have 12). Other samples, in r²SCAN: 4.00 and 3.85.", "r²SCAN": 4.12, "PBEsol": 4.5, "RPBE": 3.33}, {"member": "about 10 Å of melt-quenched W2C", "note": "The film is disordered, apart from any layering: in its most ordered slice of 16 heavy atoms, the strongest Bragg peak off the normal has 0.82 of a lattice's amplitude, against 0.71 for random places. Of its 20 C atoms, the lower lead bonds to 3 and the upper to 2. The cut leaves the film whole, and tears 12 Ir from the upper lead (whose planes have 12). Other samples, in r²SCAN: 4.14 and 4.21.", "r²SCAN": 4.14, "PBEsol": 4.53, "RPBE": 3.37}, {"member": "about 10 Å of melt-quenched W2N", "note": "The film is disordered, apart from any layering: in its most ordered slice of 16 heavy atoms, the strongest Bragg peak off the normal has 0.80 of a lattice's amplitude, against 0.69 for random places. Of its 20 N atoms, the lower lead bonds to none and the upper to none. The cut leaves the film whole, and tears 12 Ir from the upper lead (whose planes have 12). Other samples, in r²SCAN: 4.03 and 4.17.", "r²SCAN": 4.04, "PBEsol": 4.43, "RPBE": 3.28}], "agreement": {"margin": 0.05, "all methods": {"on_each_member's_sign": {"agree": 8, "disagree": 0}, "on_each_pair's_order": {"agree": 22, "disagree": 1, "too_close_to_tell": 5}}, "PBEsol against r²SCAN": {"on_each_member's_sign": {"agree": 8, "disagree": 0}, "on_each_pair's_order": {"agree": 24, "disagree": 1, "too_close_to_tell": 3}, "mean_difference": 0.346, "mean_absolute_difference_as_percent_of_the_mean_size": 8.8, "mean_absolute_difference_in_changes_between_members_as_percent_of_their_mean_size": 35.6}, "RPBE against r²SCAN": {"on_each_member's_sign": {"agree": 8, "disagree": 0}, "on_each_pair's_order": {"agree": 22, "disagree": 1, "too_close_to_tell": 5}, "mean_difference": -0.781, "mean_absolute_difference_as_percent_of_the_mean_size": 19.9, "mean_absolute_difference_in_changes_between_members_as_percent_of_their_mean_size": 19.8}}}]}